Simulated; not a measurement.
{"formula": "Mg2ZrZn9", "space_group": "R-3m", "property": "relaxed structure and formation energy", "method": {"name": "r²SCAN", "program": "our DFT code", "known_error": "On alloys and other crystals with few anions or none in our tests, it missed measured formation enthalpies by 0.05 eV per atom and volumes by 1.5% on average. Its competing phases and elements may have used any of our builds. Put on one zero, their energies agreed within 0.13 meV per atom in nine of ten, but about one magnetic run in fifty ended in another state."}, "notes": ["A learned potential took the relaxation's first steps, and DFT finished it. No distortion of lower symmetry was looked for, except any that an order of spins or orbitals brings, so the crystal may be unstable against one.", "The hull is built from a list of measured and predicted phases of these elements, in the same method. Most of those were relaxed by a learned potential and then loosely by DFT, which in a few left the potential's cell as it was.", "In our tests the cohesive energies of 22 transition metals missed by 0.4 eV per atom on average, and a compound carries its elements' errors in proportion.", "The states at the Fermi level are averaged over about 0.1 eV.", "A label such as Zn1 counts that element's sites, in the structure's order.", "The formation energy is relative to hcp Mg, ω-Zr (lower in r²SCAN than its usual form) and hcp Zn.", "Our list of phases has no other structure of this formula, so none was compared."], "values": {"formation_energy_eV_per_atom": -0.163, "energy_above_hull_meV_per_atom": 47, "cohesive_energy_eV_per_atom": 2.03, "band_gap_eV": 0.0, "states_at_fermi_level_per_eV_per_atom": 0.4, "unenhanced_sommerfeld_coefficient_mJ_per_K2_per_mol_of_atoms": 0.94, "density_g_per_cm3": 6.43, "volume_Å3_per_atom": 15.68, "magnetic_order": "none", "dimensions_of_bonding": 3, "is_polar": false, "nearest_neighbours_Å": {"Zn–Zn": 2.53, "Mg–Zn": 2.92, "Zr–Zn": 2.97}, "neighbours": {"Mg": "12 Zn (6 at 2.92, 3 at 3.04 and 3 at 3.07 Å), 3 Mg at 3.24 Å and 1 Zr at 3.45 Å", "Zr": "18 Zn (6 at 2.97 and 12 at 3.30 Å) and 2 Mg at 3.45 Å", "Zn1": "6 Zn at 2.54 Å and 6 Mg at 3.04 Å [icosahedron]", "Zn2": "9 Zn (3 at 2.53, 3 at 2.55 and 3 at 2.97 Å) and 3 Zr at 2.97 Å", "Zn3": "7 Zn at 2.53 to 2.60 Å, 3 Mg (2 at 2.92 and 1 at 3.07 Å) and 2 Zr at 3.30 Å [icosahedron]"}, "lowest_mixture_of_other_formulas": [{"formula": "MgZn2", "space_group": "P6_3/mmc", "share_of_atoms": 0.379, "formation_energy_eV_per_atom": -0.165, "structure_is_from": "the Materials Project"}, {"formula": "Zr5Zn39", "space_group": "C2/m", "share_of_atoms": 0.379, "formation_energy_eV_per_atom": -0.203, "structure_is_from": "the Materials Project"}, {"formula": "MgZrZn4", "space_group": "P6/mmm", "share_of_atoms": 0.241, "formation_energy_eV_per_atom": -0.294, "structure_is_by_analogy": true}], "energy_above_that_mixture_meV_per_atom": 47}, "structure": {"cell": {"a": 5.143, "c": 24.642}, "sites": [["Mg", "6c", 0, 0, 0.1401], ["Zr", "3a", 0, 0, 0], ["Zn", "3b", 0, 0, 0.5], ["Zn", "6c", 0, 0, 0.3332], ["Zn", "18h", 0.1648, 0.8352, 0.2497]], "relaxed_in": "r²SCAN", "before_relaxation": {"source": "a calculated one from the Alexandria database", "space_group": "R-3m", "cell": {"a": 5.213, "c": 24.943}, "sites": [["Mg", "6c", 0, 0, 0.1393], ["Zr", "3a", 0, 0, 0], ["Zn", "3b", 0, 0, 0.5], ["Zn", "6c", 0, 0, 0.3333], ["Zn", "18h", 0.1644, 0.8356, 0.2494]]}}, "repeats": [{"of": "relaxation and ground state", "report": ["VASP relaxed Mg₂ZrZn₉ again in r²SCAN, from our DFT code's structure but with its own starting spins, with VASP's own PAW files and energies of the elements. Our DFT code's values are in brackets.", "It has space group R-3m, with a = 5.139 Å (5.143 Å), c = 24.677 Å (24.642 Å), and no atom shifted by more than 0.005 Å within the cell.", "Formation energy: −0.167 eV per atom (−0.163).", "Volume: 15.68 Å³ per atom (15.68).", "Gap: 0.00 eV (0.00).", "Net moment: 0.31 μB per formula unit (0.00).", "Largest site moment: 0.19 μB (0.00).", "Magnetism: ferromagnetic, with a net moment of 0.31 μB per formula unit (μ₀M = 0.019 T). The moments within atomic spheres, whose radii are about 0.4 of each atom's shortest bond and so grow with it, are Zr 0.19 μB. DFT often gives a metal weak moments that the real one lacks, so these may not be real.", "This is the lowest state found from six collinear starts."], "run_times": {"this_calculation": ["The learned potential PET-OMat, finite-difference Hessian to precondition DFT's relaxation, 3 runs (12 atoms): 9 to 10 s each on 4 vCPUs (AMD EPYC), summing to 28 s."]}}], "notes_on_the_results": {"notes": ["No lower state came from starting with parallel or opposed spins."]}, "run_times": {"relaxation_and_ground_state": ["The learned potential PET-MAD, first guess at the structure, which DFT may not use (12 atoms): 14 s on 4 vCPUs (AMD EPYC).", "Our DFT code, r²SCAN single point, 7 runs (12 atoms): from 8 s (49 k-points, spin-polarised) to 29 s (196 k-points, spin-polarised, light settings) on 4 vCPUs (AMD EPYC), summing to 1.9 min.", "Our DFT code, r²SCAN single point, 3 runs (24 atoms, spin-polarised, light settings): from 13 s (98 k-points) to 27 s (128 k-points) on 16 vCPUs (AMD EPYC), summing to 64 s.", "Our DFT code, r²SCAN relaxation (12 atoms, 196 k-points, 4 steps): 10 s on 16 vCPUs (AMD EPYC).", "Our DFT code, r²SCAN single point with band energies (12 atoms, 256 k-points, bands at 150 k-points): 11 s on 16 vCPUs (AMD EPYC).", "Together these used 31 vCPU-minutes."]}}